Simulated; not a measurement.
{"material": "amorphous Hf₇₅Al₂₅ oxide", "family": "amorphous high-κ oxides", "design": {"base": "Hf", "second": "Al", "second_percent": 25, "third": null, "third_percent": 0, "fourth": null, "fourth_percent": 0, "nitrogen": 0}, "nominal_atomic_percent": {"Al": 8.7, "Hf": 26.09, "O": 65.22}, "method": "One cell of this glass, which learned potentials quenched from the melt and DFT then relaxed. One cell's values scatter about the glass's. Springs kept the hot anions from pairing. So fast a quench leaves more disorder than a real glass has, and the composition may really crystallise or unmix. VASP then calculated the cells in r²SCAN+rVV10 at one k-point, without spin. A cell counts as relaxed if no force is over 0.15 eV/Å. A learned potential proposes how the ions follow a strain or a field, and directions in which it slides are pinned. That can leave one cell's modulus a fifth too high. The moduli are Voigt's averages, an upper bound. Neighbours are counted within 1.32 times the cation's usual distance to its three nearest anions, and their means are over the cations. The mean bond length averages each kind of bond's median. The formation energy is from the elements' crystals and molecules, whose runs had their own cutoff and k-meshes, with no correction. The electrons' responses are plain r²SCAN's. The spectrum is of independent electrons on a finer mesh, with the empty bands raised by HSE06's shift. Tauc's line is fitted where α is 30,000 to 200,000 per cm, and no gap is given where it ends well below the cells' lowest transitions. The index is at 633 nm, from ε∞ in a finite field, with that spectrum's dispersion.", "check_against_measurements": {"summary": "Against measurements on dense films and bulk glasses of oxides and oxynitrides, this method's mean error, and its root-mean-square error in a change, were: density 1% low and 5% (45 cases); Young's modulus 18% low and 21% (29 cases); index 1% high and 3% (34 cases); dielectric constant κ 3% low and 37% (76 cases); Tauc gap 13% low and 23% (31 cases, and 1 with no value). Over amorphous materials of all sorts, they were 1% high and 2% for 50 bond lengths, and 1% high and 13% for 53 coordination numbers. No formation energy or thermal conductivity was compared.", "properties": {"density": {"bar": "met", "least_change_taken_as_resolved": "12%"}, "Young's modulus": {"bar": "missed, with an error in a change of 21% (23% among films), against a bar of 11% and 64% for predicting no change", "least_change_taken_as_resolved": "26%"}, "refractive index": {"bar": "missed, with an error in a change of 4.1% among films, against a bar of 3.5% and 19% for predicting no change", "least_change_taken_as_resolved": "7%"}, "dielectric constant κ": {"bar": "missed, with an error in a change of 37% (45% among films), against a bar of 15% and 90% for predicting no change", "least_change_taken_as_resolved": "57%"}, "Tauc gap": {"bar": "missed, with an error in a change of 23%, against a bar of 9% and 39% for predicting no change", "least_change_taken_as_resolved": "26%"}, "mean bond length": {"bar": "missed, with an error in a change of 2.7% among films, against a bar of 2% and 22% for predicting no change", "least_change_taken_as_resolved": "4%"}, "mean coordination number": {"bar": "missed, with an error in a change of 13% (15% among films), against a bar of 10% and 69% for predicting no change", "least_change_taken_as_resolved": "17%"}}}, "atoms_in_the_cell": {"Al": 10, "Hf": 26, "O": 67}, "density_g_per_cm3": 7.94, "youngs_modulus_gpa": 137.633, "mean_coordination": 5.889, "mean_bond_length_angstrom": 2.041, "formation_energy_ev_per_atom": -3.589, "static_dielectric_constant": 14.935, "refractive_index": 1.983, "tauc_gap_ev": 5.675, "bulk_modulus_gpa": 129.368, "shear_modulus_gpa": 52.028, "electronic_dielectric_constant": 3.83, "hse06_gap_between_levels_at_gamma_ev": 5.717, "failures": [], "structure_from_the_learned_potential": {"cubic_cell_side_angstrom": 10.794, "positions_angstrom": {"Al": [[2.41, 1.711, 8.423], [6.93, 10.669, 2.443], [6.885, 2.975, 2.769], [6.98, 0.867, 0.009], [1.578, 8.235, 2.145], [2.159, 10.731, 3.045], [5.15, 8.914, 6.511], [8.621, 6.624, 9.062], [10.385, 9.49, 8.208], [0.721, 2.769, 2.632]], "Hf": [[9.898, 10.212, 3.997], [1.815, 9.183, 5.513], [9.173, 5.083, 3.488], [4.52, 4.235, 5.107], [7.235, 6.307, 1.003], [10.374, 7.043, 6.49], [5.217, 0.535, 8.091], [5.268, 3.306, 9.892], [6.844, 8.81, 9.636], [7.661, 2.413, 5.612], [0.186, 1.868, 5.57], [2.351, 9.187, 9.477], [4.78, 8.632, 1.666], [1.541, 5.275, 4.172], [9.191, 3.789, 0.242], [10.615, 4.155, 8.043], [7.58, 7.859, 4.049], [6.731, 6.017, 6.634], [10.678, 0.474, 0.469], [3.941, 4.708, 1.884], [8.519, 1.457, 8.551], [1.045, 5.773, 0.704], [4.619, 0.807, 4.367], [3.384, 1.019, 0.563], [4.21, 6.287, 10.101], [2.828, 6.464, 6.897]], "O": [[9.879, 10.41, 2.01], [1.951, 4.036, 2.309], [10.513, 2.362, 1.242], [1.342, 7.798, 0.396], [2.981, 10.758, 8.25], [0.479, 10.696, 5.709], [1.896, 1.595, 10.117], [5.673, 7.615, 10.732], [5.548, 5.026, 0.504], [9.21, 1.156, 4.862], [8.166, 3.466, 3.96], [9.454, 8.004, 8.191], [9.511, 8.415, 5.107], [6.506, 1.596, 4.159], [9.105, 5.582, 7.559], [0.937, 8.661, 7.343], [6.663, 9.932, 0.762], [4.753, 5.966, 6.345], [1.549, 7.11, 5.375], [9.552, 0.096, 7.693], [8.273, 7.691, 10.557], [6.998, 7.071, 8.349], [5.396, 10.082, 3.053], [0.919, 9.259, 3.551], [7.031, 10.779, 9.073], [3.568, 5.466, 3.74], [7.055, 1.507, 1.721], [3.52, 1.112, 2.583], [4.865, 4.951, 8.804], [3.08, 8.995, 2.603], [8.59, 6.784, 2.546], [7.742, 4.303, 1.734], [9.417, 2.874, 6.755], [2.572, 4.693, 5.866], [5.18, 1.061, 10.256], [5.352, 3.822, 3.15], [6.426, 4.052, 6.025], [3.942, 2.399, 5.298], [2.719, 5.066, 10.726], [6.208, 7.442, 2.565], [5.305, 9.192, 8.261], [2.925, 10.572, 4.704], [3.042, 7.37, 8.82], [8.129, 5.288, 10.176], [0.928, 1.251, 3.575], [1.159, 6.605, 2.653], [7.842, 6.044, 4.947], [4.092, 2.954, 0.691], [6.408, 7.97, 5.748], [3.712, 9.675, 0.04], [7.936, 9.795, 3.568], [0.939, 5.81, 7.576], [3.823, 6.762, 1.372], [10.387, 5.718, 4.953], [1.174, 2.526, 7.376], [4.105, 2.324, 8.369], [3.528, 8.34, 6.278], [9.828, 2.81, 9.333], [7.207, 2.643, 10.046], [1.672, 10.75, 1.314], [5.217, 10.637, 6.131], [10.255, 4.829, 1.723], [10.681, 5.033, 9.977], [6.836, 1.702, 7.335], [8.821, 0.698, 10.479], [0.466, 9.932, 9.675], [0.232, 3.545, 4.173]]}}, "structure_relaxed_by_dft": {"cubic_cell_side_angstrom": 10.776, "positions_angstrom": {"Al": [[2.389, 1.693, 8.419], [6.914, 10.667, 2.454], [6.885, 2.972, 2.762], [6.97, 0.866, 0.005], [1.555, 8.244, 2.119], [2.148, 10.703, 3.037], [5.136, 8.898, 6.51], [8.596, 6.625, 9.047], [10.364, 9.481, 8.184], [0.733, 2.766, 2.627]], "Hf": [[9.875, 10.197, 3.993], [1.808, 9.162, 5.499], [9.155, 5.082, 3.494], [4.514, 4.243, 5.101], [7.233, 6.308, 1.006], [10.347, 7.03, 6.475], [5.196, 0.54, 8.078], [5.266, 3.299, 9.885], [6.825, 8.808, 9.631], [7.643, 2.401, 5.596], [0.182, 1.87, 5.562], [2.326, 9.138, 9.489], [4.765, 8.609, 1.673], [1.54, 5.284, 4.158], [9.192, 3.786, 0.254], [10.596, 4.149, 8.029], [7.552, 7.847, 4.045], [6.725, 6.006, 6.635], [10.654, 0.47, 0.454], [3.953, 4.693, 1.876], [8.491, 1.473, 8.527], [1.074, 5.741, 0.712], [4.608, 0.8, 4.358], [3.378, 1.005, 0.561], [4.232, 6.266, 10.069], [2.82, 6.458, 6.887]], "O": [[9.849, 10.403, 2.005], [1.939, 4.061, 2.278], [10.514, 2.362, 1.237], [1.364, 7.787, 0.364], [2.961, 10.732, 8.25], [0.481, 10.684, 5.701], [1.876, 1.585, 10.116], [5.675, 7.592, 10.739], [5.546, 5.004, 0.495], [9.196, 1.161, 4.85], [8.157, 3.457, 3.953], [9.428, 7.996, 8.174], [9.501, 8.393, 5.091], [6.513, 1.56, 4.132], [9.07, 5.572, 7.55], [0.93, 8.636, 7.334], [6.649, 9.923, 0.767], [4.743, 5.965, 6.33], [1.538, 7.098, 5.364], [9.529, 0.106, 7.673], [8.265, 7.697, 10.543], [6.97, 7.067, 8.354], [5.381, 10.059, 3.05], [0.911, 9.248, 3.538], [7.012, 10.775, 9.053], [3.563, 5.459, 3.726], [7.04, 1.514, 1.708], [3.501, 1.104, 2.575], [4.907, 4.94, 8.769], [3.068, 8.966, 2.605], [8.571, 6.783, 2.545], [7.73, 4.3, 1.73], [9.386, 2.877, 6.741], [2.562, 4.687, 5.848], [5.173, 1.063, 10.238], [5.359, 3.817, 3.154], [6.425, 4.051, 6.0], [3.944, 2.401, 5.29], [2.744, 5.04, 10.674], [6.182, 7.406, 2.577], [5.291, 9.177, 8.257], [2.924, 10.544, 4.687], [3.056, 7.354, 8.801], [8.139, 5.293, 10.168], [0.931, 1.244, 3.565], [1.146, 6.617, 2.637], [7.847, 6.037, 4.949], [4.079, 2.934, 0.699], [6.398, 7.951, 5.753], [3.727, 9.646, 0.038], [7.916, 9.777, 3.571], [0.934, 5.799, 7.558], [3.802, 6.73, 1.358], [10.378, 5.696, 4.953], [1.16, 2.519, 7.375], [4.078, 2.318, 8.371], [3.517, 8.326, 6.268], [9.805, 2.812, 9.319], [7.198, 2.64, 10.025], [1.663, 10.683, 1.301], [5.201, 10.617, 6.118], [10.243, 4.833, 1.727], [10.695, 5.008, 9.966], [6.802, 1.713, 7.315], [8.803, 0.705, 10.457], [0.451, 9.92, 9.652], [0.243, 3.537, 4.164]]}}, "run_times": ["melt and quench on the learned potential PET-MAD-S 1.6 (with VASP's single points, to correct its pressure), 4 runs (98 to 103 atoms): 3,631 to 8,728 s each on 4 vCPUs (AMD EPYC, Intel Xeon).", "r²SCAN+rVV10 relaxation in VASP, 6 runs (98 to 103 atoms): 224 to 883 s each on 16 vCPUs (AMD EPYC, Intel Xeon).", "r²SCAN response to a field in VASP, 4 runs (98 to 103 atoms): 670 to 1,563 s each on 16 vCPUs (AMD EPYC, Intel Xeon).", "r²SCAN+rVV10 force constants in VASP, 4 runs (98 to 103 atoms): 366 to 788 s each on 16 vCPUs (AMD EPYC, Intel Xeon).", "r²SCAN+rVV10 elastic constants in VASP, 6 runs (98 to 103 atoms): 684 to 1,258 s each on 16 vCPUs (AMD EPYC, Intel Xeon).", "HSE06 levels in VASP, 4 runs (98 to 103 atoms): 146 to 222 s each on 16 vCPUs (AMD EPYC, Intel Xeon).", "r²SCAN optical spectrum in VASP, 4 runs (98 to 103 atoms): 454 to 995 s each on 16 vCPUs (AMD EPYC).", "melt and quench on the learned potential PET-MAD-S 1.6, 2 runs (98 to 103 atoms): 4,711 to 4,718 s each on 4 vCPUs (AMD EPYC)."]}